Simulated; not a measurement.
{"formula": "Na4PbO4", "space_group": "P-1", "property": "effective masses", "method": {"name": "r²SCAN without spin–orbit coupling or phonons, as the bare bands' conductivity masses, averaged over each edge's carriers at 300 K", "program": "The DFT code and BoltzTraP2 26.3.1", "known_error": "We have no test on bands as narrow as its holes', whose masses depend strongly on the functional, and whose real carriers often hop as small polarons, while in our tests the electrons' masses of 12 semiconductors were 8% off HSE06's."}, "notes": ["A carrier's mass is the harmonic mean over directions.", "The distance to the next band is the least at one k-point, among the states within 0.1 eV of the edge.", "A density-of-states mass gives the effective density of states at 300 K, and can lie under the conductivity mass where a band isn't parabolic.", "The remaining notes are on the crystal's structure and ground state.", "The gap in r²SCAN is typically 20 to 30% too narrow, by our tests."], "caution": "The crystal's structure or ground state is in some doubt; see the notes after the results.", "structure": {"cell": {"a": 5.931, "b": 5.936, "c": 8.965, "alpha": 70.93, "beta": 82.49, "gamma": 68.76}, "sites": [["Na", "2i", 0.2214, 0.1121, 0.2054], ["Na", "2i", 0.2357, 0.9808, 0.5677], ["Na", "2i", 0.2461, 0.564, 0.4086], ["Na", "2i", 0.2518, 0.7481, 0.9949], ["Pb", "2i", 0.225, 0.3389, 0.7709], ["O", "2i", 0.0107, 0.1155, 0.8041], ["O", "2i", 0.0147, 0.685, 0.6225], ["O", "2i", 0.3419, 0.348, 0.9734], ["O", "2i", 0.4915, 0.1996, 0.6146]], "relaxed_in": "r²SCAN", "starting_structure": "a calculated one from the Materials Project"}, "values": {"electron_mass_mₑ": 0.45, "electron_masses_by_direction_mₑ": {"at 19° from c": 0.43, "at 9° from [1−10]": 0.45, "at 17° from [11−1]": 0.48}, "electron_density_of_states_mass_mₑ": 0.44, "effective_density_of_conduction_states_at_300_K_per_cm3": 7.3e+18, "conduction_bottom_at": "Γ", "distance_to_the_next_conduction_band_eV": 1.5, "hole_mass_mₑ": 12, "hole_masses_by_direction_mₑ": {"at 12° from [111]": 9.5, "at 14° from [1−10]": 14, "at 15° from [11−1]": 16}, "hole_density_of_states_mass_mₑ": 11, "effective_density_of_valence_states_at_300_K_per_cm3": 8.8e+20, "valence_top_at": "Γ", "distance_to_the_next_valence_band_eV": 0.0}, "ground_state": {"method": "r²SCAN", "program": "dft", "energy_above_hull_meV_per_atom": 22, "magnetic_order": "none"}, "notes_on_the_results": {"notes": ["The remaining notes are on the crystal's structure and ground state.", "Learned potentials relaxed some other structures of this formula and put them higher, and DFT didn't calculate them, so one may still be lower."]}, "run_times": {"this_property": ["r²SCAN single point with band energies, 5 runs (18 atoms, 32 k-points): from 9 s (bands at 221 k-points) to 22 s (bands at 320 k-points) on 16 vCPUs (AMD EPYC), summing to 77 s.", "BoltzTraP2, band interpolation and Boltzmann transport (18 atoms, 11 bands, 585 irreducible k-points): 8 s on 4 vCPUs (AMD EPYC).", "Together these used 21 vCPU-minutes."]}}